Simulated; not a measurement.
{"formula": "Sr2Ag3Ga", "space_group": "Pmm2", "property": "Bader charges", "method": {"name": "r²SCAN, with Bader's analysis of the density", "program": "our DFT code", "known_error": "In our tests on over 100 crystals, our DFT code's and VASP's mean charges of an element differed by 0.01 e in the median, and by about 0.3 e at most, in perchlorates, where our DFT code's match a calculation with all the electrons."}, "notes": ["Sites are numbered by element in the order of the structure's list, and are given only where an element's atoms differ by 0.05 e or more.", "A Bader charge is not an oxidation state: in a salt it's usually smaller, and in an alloy it also counts how the atoms share the space.", "Our own script averages the atoms' charges, and gives any maximum of the density on a bond between two like atoms of a non-metal or metalloid to those atoms.", "Electrons between the atoms, as in an electride, count as an atom's unless the density has a maximum there."], "structure": {"cell": {"a": 4.126, "b": 4.724, "c": 8.081}, "sites": [["Sr", "1a", 0, 0, 0], ["Sr", "1b", 0, 0.5, 0.4973], ["Ag", "1c", 0.5, 0, 0.3346], ["Ag", "1c", 0.5, 0, 0.6792], ["Ag", "1d", 0.5, 0.5, 0.1509], ["Ga", "1d", 0.5, 0.5, 0.8238]], "relaxed_in": "r²SCAN", "starting_structure": "a calculated one from the Alexandria database"}, "values": {"mean_charges_e": {"Sr": 1.39, "Ag": -0.76, "Ga": -0.51}, "charges_of_unlike_sites_e": {"Ag1": -0.72, "Ag2": -0.78, "Ag3": -0.76}, "mean_basin_volumes_Å3": {"Sr": 20.4, "Ag": 29.8, "Ga": 27.2}}, "ground_state": {"method": "r²SCAN", "program": "our DFT code", "energy_above_hull_meV_per_atom": 49, "magnetic_order": "none"}, "run_times": {"this_property": ["Our DFT code, r²SCAN single point with Bader charges (6 atoms, 576 k-points): 24 s on 4 vCPUs (AMD EPYC)."]}}